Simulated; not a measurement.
{"title": "On β-ZrF₄(-111), SiCl₃(CH₃) hands one Cl to one Zr atom, and leaves with one of the surface's halogen atoms", "sort": "barrier of a ligand exchange", "process": "A model of a step in thermal atomic layer etching. Materials and reagents are varied systematically, so this pair needn't be a known or workable etch.", "equation": "F* + SiCl₃(CH₃) → Cl* + SiFCl₂(CH₃)", "notation": "A star marks what is bound to the surface. Each gas is the one written molecule, though some would condense or form dimers, as those of Al and Ga do strongly.", "surface": "β-ZrF₄(-111). The reacting atom is one of the top Zr atoms, chosen for its low coordination. It starts with 6 F as neighbours, of which 1 F is terminal. Only paths that hand the ligand to that atom were searched.", "series": [{"series": "On fluorides and fluorinated surfaces, SiCl₃(CH₃) hands one Cl to a metal atom, and leaves with one of the surface's halogen atoms", "what_changes": "the surface", "here": "β-ZrF₄(-111)"}, {"series": "On surfaces of ZrF₄, SiCl₃(CH₃) hands one Cl to a metal atom, and leaves with one of the surface's halogen atoms", "what_changes": "the face or the site", "here": "β-ZrF₄(-111)"}, {"series": "On β-ZrF₄(-111), a reagent hands one Cl to one Zr atom, and leaves with one of the surface's halogen atoms", "what_changes": "the reagent", "here": "SiCl₃(CH₃)"}, {"series": "On β-ZrF₄(-111), a compound of Si hands one Cl to one Zr atom, and leaves with one of the surface's halogen atoms", "what_changes": "the ligands that stay", "here": "SiCl₃(CH₃)"}], "method": {"slab": "The slab was cut from the crystal, at r²SCAN+rVV10's lattice, as a stoichiometric and nonpolar one whose ending the learned potential PET-MAD chose. Both its sides were relaxed in r²SCAN+rVV10 before its lowest atoms were held. For this record DFT relaxed all but the 40 held atoms of the slab's 135 (Zr₂₇F₁₀₈), in a periodic cell of 12.59 by 15.35 Å at 112° (1.80 nm²) that is 27.5 Å high.", "dft": "Plane-wave PAW DFT in our DFT code, with a cutoff of 570 eV (around which the plane waves fade out), the Γ point alone, Gaussian smearing of 0.02 eV and a dipole correction. Each gas is one molecule in a box, at the same cutoff. Structures were converged on r²SCAN+rVV10's own forces, to 0.03 eV/Å unless a doubt says otherwise, by our optimiser, in which a learned potential only chooses the next point. Each energy is then a single point with a search for lower electronic states, magnetic ones included. The values in HSE06-D3(BJ), rev-vdW-DF2, RPBE and ωB97M-V are such single points on r²SCAN+rVV10's structures, and not those methods' own minima or saddles. RPBE has no dispersion term, so can put a state that dispersion binds, as it does a large adsorbed molecule, far too high. VASP 6.6.1 repeated r²SCAN+rVV10's single points, with its own PAW datasets and a cutoff of 600 eV.", "search": "Paths were searched with the potential PET-MAD (PET-MAD-S 1.6, learned from r²SCAN without spin), with D3(BJ) added. From 45 choices of reacting atoms it relaxed 224 poses with the bonds half made, tried to climb from 38 of them to saddles, and drove the bonds from 20 other starts, and found 27 paths, repeats included. The choices were of these sorts: Si goes to a terminal F of the same Zr atom; Si goes to a terminal F that isn't bonded to that Zr atom; Si goes to a bridging F of the same Zr atom. 4 of the lowest paths were then tried in DFT. The record gives one that runs downhill from the gas if there is one, and otherwise the lowest, preferring those without side reactions. Each saddle has a negative curvature in DFT, and was followed down on both sides. A lower path, or another reaction altogether, may exist. Any barrier between the gas and the path's start wasn't searched for in DFT. Where a path's products lie above its saddle, it was ranked mostly by their energy in the potential. The potential also searched for deeper bound states, from about 30 starts in which the ligand had already passed. By the potential, none was deep enough for its rise to the products to exceed the path's largest.", "zero_point_terms": "They are harmonic, from the vibrations of 15 atoms at and around the reacting bonds, with all the others held.", "warnings": "The optimiser's points go through the program's interface for dynamics, which can warn of a trajectory's energy whenever the search jumps to an unrelated structure. A real change of electronic state at a given structure shows against its single point, and is then listed as a doubt."}, "known_errors": ["This sort missed our check against the temperatures at which chlorosilanes begin to exchange Cl for F on fluoride powders, which tests only an order. Over 14 cases, the path's highest point over the free reagent in r²SCAN+rVV10 put 16 of 22 like pairs (73%) in the measured order, where the mark was 75% and chance gives 50%. No other reagent or sort of surface was tested. Si(CH₃)₄, which doesn't react, lay above SiCl₄ on 5 of the 5 fluorides that have both values, where the mark was 5 of 6. No single step's measured barrier was found.", "A search with twice the effort and another seed led DFT to a highest saddle or a product over 0.1 eV lower in 8 of 28 repeated cases (by up to 1.19 eV), and to another sort of outcome in 3. On bare oxides alone, it found a lower one in 4 of 7. A finer k-mesh changed 14 cases' energies by 0.003 eV on average (0.4% of their mean size), and by at most 0.01.", "Molecules and crystals passed our check of the changes between like cases, against measured or tabulated enthalpies, which include the vibrations that these energies lack. r²SCAN+rVV10's mean errors, with their shares of the enthalpies' mean size, were 0.17 eV (5%) for 19 sublimations of halides, 0.10 eV (9%) for 13 gaseous dimers and adducts, 0.31 eV (33%) for 9 gas reactions that each exchange two to four F for Cl (half of it from InF₃ alone) and 0.33 eV (35%) for 4 reactions that form gaseous acetylacetonates. In the first two groups its values mostly lie above the enthalpies. On r²SCAN+rVV10's structures the four shares were 4, 8, 50 and 52% in HSE06-D3(BJ); 11, 10, 39 and 46% in rev-vdW-DF2; 43, 42, 41 and 53% in RPBE; 4, 5, 35 and 24% in ωB97M-V.", "Energies are electronic ones, extrapolated to no smearing, with no zero-point, thermal or entropy terms and no spin–orbit coupling. They hold for this slab and coverage, and the slab's size wasn't varied for this case."], "reacting_bonds": {"site_and_mechanism": "Si goes to a terminal F of the same Zr atom", "bonds_to_form": ["Cl137–Zr17", "Si136–F112"], "bonds_to_break": ["Si136–Cl137"], "bonds_free_to_break_or_stay": ["F112–Zr17"]}, "outcome": "One saddle was found on the path.", "values": [{"quantity": "barrier", "definition": "The energy of the saddle less that of the adsorbed complex. The path itself starts 0.21 eV above the latter, and no barrier between those two was calculated.", "eV": {"r²SCAN+rVV10": 0.97, "HSE06-D3(BJ)": 0.98, "rev-vdW-DF2": 0.94, "RPBE": 0.81, "ωB97M-V": 1.03, "r²SCAN+rVV10 in VASP": 0.99}, "agreement": "The slab's 4 methods with dispersion span 0.09 eV, or 9% of r²SCAN+rVV10's value.", "zero_point_term_to_add_eV": {"r²SCAN+rVV10": 0.0}}, {"quantity": "saddle's energy from the gas", "definition": "The energy of the saddle less that of the reactants apart. It's negative where the saddle lies below the gas's level.", "eV": {"r²SCAN+rVV10": 0.35, "HSE06-D3(BJ)": 0.34, "rev-vdW-DF2": 0.49, "RPBE": 1.31, "ωB97M-V": 0.39, "r²SCAN+rVV10 in VASP": 0.37}, "agreement": "The slab's 4 methods with dispersion agree on the sign, and span 0.15 eV, or 43% of r²SCAN+rVV10's value. RPBE, without dispersion, has the same sign as r²SCAN+rVV10.", "zero_point_term_to_add_eV": {"r²SCAN+rVV10": 0.03}}, {"quantity": "reverse barrier", "definition": "The energy of the saddle less that of the path's end.", "eV": {"r²SCAN+rVV10": 1.25, "HSE06-D3(BJ)": 1.23, "rev-vdW-DF2": 1.15, "RPBE": 1.05, "ωB97M-V": 1.26, "r²SCAN+rVV10 in VASP": 1.25}, "agreement": "The slab's 4 methods with dispersion span 0.11 eV, or 9% of r²SCAN+rVV10's value.", "zero_point_term_to_add_eV": {"r²SCAN+rVV10": 0.0}}, {"quantity": "largest rise", "definition": "Each method's own largest rise from one state to a later one, between the reactants and the products, among the states that it calculated. In r²SCAN+rVV10 it's from the adsorbed complex to the saddle.", "eV": {"r²SCAN+rVV10": 0.97, "HSE06-D3(BJ)": 0.98, "rev-vdW-DF2": 0.94, "RPBE": 1.31, "ωB97M-V": 1.03, "r²SCAN+rVV10 in VASP": 0.99}, "agreement": "The slab's 4 methods with dispersion span 0.09 eV, or 9% of r²SCAN+rVV10's value.", "zero_point_term_to_add_eV": {"r²SCAN+rVV10": 0.0}}, {"quantity": "adsorption energy", "definition": "The energy of the adsorbed complex less that of the reactants apart. It's negative where the gas binds, before it reacts. Only places near the reacting sites were searched.", "eV": {"r²SCAN+rVV10": -0.62, "HSE06-D3(BJ)": -0.64, "rev-vdW-DF2": -0.45, "RPBE": 0.49, "ωB97M-V": -0.64, "r²SCAN+rVV10 in VASP": -0.62}, "agreement": "The slab's 4 methods with dispersion agree on the sign, and span 0.19 eV, or 31% of r²SCAN+rVV10's value. RPBE, without dispersion, has the opposite sign to r²SCAN+rVV10.", "zero_point_term_to_add_eV": {"r²SCAN+rVV10": 0.03}}, {"quantity": "reaction energy", "definition": "The energy of the products apart less that of the reactants apart. It's negative where the step releases energy. The surface after was relaxed from this path's end, and may not be in its lowest form.", "eV": {"r²SCAN+rVV10": -0.25, "HSE06-D3(BJ)": -0.22, "rev-vdW-DF2": -0.18, "RPBE": -0.1, "ωB97M-V": -0.21, "r²SCAN+rVV10 in VASP": -0.23}, "agreement": "The slab's 4 methods with dispersion agree on the sign, and span 0.07 eV, or 28% of r²SCAN+rVV10's value. RPBE, without dispersion, has the same sign as r²SCAN+rVV10.", "zero_point_term_to_add_eV": {"r²SCAN+rVV10": 0.01}}, {"quantity": "reaction energy before anything leaves", "definition": "The energy of the path's end less that of the reactants apart.", "eV": {"r²SCAN+rVV10": -0.9, "HSE06-D3(BJ)": -0.89, "rev-vdW-DF2": -0.66, "RPBE": 0.26, "ωB97M-V": -0.87, "r²SCAN+rVV10 in VASP": -0.88}, "agreement": "The slab's 4 methods with dispersion agree on the sign, and span 0.24 eV, or 27% of r²SCAN+rVV10's value. RPBE, without dispersion, has the opposite sign to r²SCAN+rVV10.", "zero_point_term_to_add_eV": {"r²SCAN+rVV10": 0.03}}, {"quantity": "desorption energy of what leaves", "definition": "The energy of the products apart less that of the path's end. It includes the surface's relaxation afterwards, and no barrier to it was searched for.", "eV": {"r²SCAN+rVV10": 0.65, "HSE06-D3(BJ)": 0.67, "rev-vdW-DF2": 0.48, "RPBE": -0.36, "ωB97M-V": 0.66, "r²SCAN+rVV10 in VASP": 0.65}, "agreement": "The slab's 4 methods with dispersion agree on the sign, and span 0.19 eV, or 29% of r²SCAN+rVV10's value. RPBE, without dispersion, has the opposite sign to r²SCAN+rVV10.", "zero_point_term_to_add_eV": {"r²SCAN+rVV10": -0.02}}], "rate_constants": {"about": "log₁₀ of rates in s⁻¹ over one saddle at one site, by harmonic transition-state theory. Each takes its method's energies, and r²SCAN+rVV10's quantum vibrations of the atoms that the zero-point terms cover, with those under 50 cm⁻¹ raised to that. The spread is that of the methods with dispersion. It isn't the whole error, since tunnelling, other paths, anharmonic motion and the other atoms' entropy are left out. None is given where a barrier is too low for the theory, or from a molecule that the method binds by under 3kT. They haven't been checked against measurements, and aren't rates of growth or etching.", "tables": [{"of": "From the gas over the saddle. It's for a free site and an ideal gas at 1 Torr, and holds while adsorbed molecules mostly desorb again. None is given where they would mostly fill the site.", "rates": [{"celsius": 150, "log10_per_second": {"r²SCAN+rVV10": -4.9, "HSE06-D3(BJ)": -4.8, "rev-vdW-DF2": -6.6, "RPBE": -16.3, "ωB97M-V": -5.4}, "spread_in_decades": 1.8}, {"celsius": 250, "log10_per_second": {"r²SCAN+rVV10": -3.9, "HSE06-D3(BJ)": -3.8, "rev-vdW-DF2": -5.3, "RPBE": -13.2, "ωB97M-V": -4.4}, "spread_in_decades": 1.5}, {"celsius": 350, "log10_per_second": {"r²SCAN+rVV10": -3.2, "HSE06-D3(BJ)": -3.2, "rev-vdW-DF2": -4.4, "RPBE": -11.0, "ωB97M-V": -3.6}, "spread_in_decades": 1.2}]}, {"of": "From the adsorbed complex over the saddle. The molecule can desorb instead, so this doesn't rank gases by how readily they react.", "rates": [{"celsius": 150, "log10_per_second": {"r²SCAN+rVV10": 0.1, "HSE06-D3(BJ)": 0.0, "rev-vdW-DF2": 0.5, "RPBE": null, "ωB97M-V": -0.6}, "spread_in_decades": 1.1}, {"celsius": 250, "log10_per_second": {"r²SCAN+rVV10": 2.3, "HSE06-D3(BJ)": 2.3, "rev-vdW-DF2": 2.6, "RPBE": null, "ωB97M-V": 1.7}, "spread_in_decades": 0.9}, {"celsius": 350, "log10_per_second": {"r²SCAN+rVV10": 3.8, "HSE06-D3(BJ)": 3.8, "rev-vdW-DF2": 4.1, "RPBE": null, "ωB97M-V": 3.3}, "spread_in_decades": 0.8}]}, {"of": "Backwards from the path's end over the saddle. The molecule can desorb instead, so this doesn't rank gases by how readily they react.", "rates": [{"celsius": 150, "log10_per_second": {"r²SCAN+rVV10": -3.0, "HSE06-D3(BJ)": -2.9, "rev-vdW-DF2": -1.9, "RPBE": null, "ωB97M-V": -3.2}, "spread_in_decades": 1.3}, {"celsius": 250, "log10_per_second": {"r²SCAN+rVV10": -0.2, "HSE06-D3(BJ)": -0.1, "rev-vdW-DF2": 0.7, "RPBE": null, "ωB97M-V": -0.4}, "spread_in_decades": 1.1}, {"celsius": 350, "log10_per_second": {"r²SCAN+rVV10": 1.7, "HSE06-D3(BJ)": 1.8, "rev-vdW-DF2": 2.5, "RPBE": null, "ωB97M-V": 1.6}, "spread_in_decades": 0.9}]}]}, "states": {"about": "All of these are r²SCAN+rVV10's, unless a key names another method. An atom's number is its place in the cell, and a bonded neighbour is any atom within about 1.3 times the sum of the covalent radii, which at a saddle can be a mere contact. Energies count from the surface before the step, with any arriving gas far away. An imaginary wavenumber is from DFT's curvature along a direction that the optimiser's model gave, so its size is a lower limit. Stiff vibrations are the harmonic ones above 1300 cm⁻¹, of the atoms around the reacting bonds alone. A slab's gap and edges are those of the whole thin slab at its k-points, surface states and underside included, so they aren't the material's own. Where a molecule has no bound empty level, its LUMO is a state of its box. The dipole is the whole cell's, and is positive where its positive end is on top.", "in_order": [{"state": "the surface before the step", "is": "a minimum", "lengths_Å": {"F112–Zr17": 1.88}, "bonded_neighbours_Å": {"Zr17": "F112 1.88, F49 1.99, F70 2.06, F61 2.09, F73 2.10, F77 2.11", "F112": "Zr17 1.88"}, "bader_charges_e": {"Zr17": 2.89, "F112": -0.66}, "gap_eV": {"r²SCAN+rVV10": 5.53, "HSE06-D3(BJ)": 7.03}, "band_edges_from_the_vacuum_eV": {"r²SCAN+rVV10": {"highest_filled": -10.1, "lowest_empty": -4.57}, "HSE06-D3(BJ)": {"highest_filled": -11.23, "lowest_empty": -4.21}}, "dipole_e_Å": 0.5}, {"state": "the arriving gas", "is": "a molecule of SiCH₃Cl₃", "lengths_Å": {"Si136–Cl137": 2.04}, "stiff_vibrations_per_cm": [1443, 1444, 3043, 3127, 3128], "bonded_neighbours_Å": {"Si136": "C140 1.84, Cl138 2.04, Cl137 2.04, Cl139 2.04", "Cl137": "Si136 2.04"}, "bader_charges_e": {"Si136": 2.99, "Cl137": -0.78}, "homo_lumo_gap_eV": {"r²SCAN+rVV10": 7.48, "HSE06-D3(BJ)": 8.03}}, {"state": "the adsorbed complex", "is": "a minimum off the path, the lowest that was found with the gas whole, which may lie at another site", "energy_eV": -0.62, "lengths_Å": {"Si136–Cl137": 2.03, "Cl138–Zr14": 3.17, "Cl138–F117": 2.95}, "stiff_vibrations_per_cm": [1436, 1440, 3042, 3128, 3136], "bonded_neighbours_Å": {"Zr14": "F63 1.92, F107 2.04, F117 2.05, F86 2.12, F70 2.17, F100 2.18, F72 2.25, Cl138 3.17", "F117": "Zr14 2.05, Zr21 2.22", "Si136": "C140 1.83, Cl137 2.03, Cl139 2.04, Cl138 2.07", "Cl137": "Si136 2.03", "Cl138": "Si136 2.07, Zr14 3.17"}, "bader_charges_e": {"Zr14": 2.9, "F117": -0.74, "Si136": 2.98, "Cl137": -0.76, "Cl138": -0.75, "sum over the atoms from the gas": 0.07}, "gap_eV": {"r²SCAN+rVV10": 4.29, "HSE06-D3(BJ)": 5.31}, "dipole_e_Å": 0.68, "other_bonds_since_the_reactants": "Zr14–Cl138 formed"}, {"state": "the path's start", "is": "a minimum", "energy_eV": -0.41, "lengths_Å": {"Cl137–Zr17": 4.77, "Si136–F112": 4.53, "Si136–Cl137": 2.03, "F112–Zr17": 1.88}}, {"state": "the saddle", "is": "a saddle", "energy_eV": 0.35, "lengths_Å": {"Cl137–Zr17": 2.64, "Si136–F112": 1.98, "Si136–Cl137": 2.25, "F112–Zr17": 2.06}, "angles_deg": {"Si136–Cl137–Zr17": 92, "F112–Zr17–Cl137": 65, "Cl137–Si136–F112": 75, "Zr17–F112–Si136": 122}, "imaginary_wavenumber_per_cm": 80, "stiff_vibrations_per_cm": [1445, 1450, 3034, 3121, 3124], "bonded_neighbours_Å": {"Zr17": "F49 1.92, F112 2.06, F77 2.09, F73 2.11, F70 2.11, F61 2.13, Cl137 2.64", "F112": "Si136 1.98, Zr17 2.06", "Si136": "C140 1.86, F112 1.98, Cl138 2.05, Cl139 2.07, Cl137 2.25", "Cl137": "Si136 2.25, Zr17 2.64"}, "bader_charges_e": {"Zr17": 2.86, "F112": -0.8, "Si136": 2.99, "Cl137": -0.69}, "gap_eV": {"r²SCAN+rVV10": 3.6, "HSE06-D3(BJ)": 4.61}, "dipole_e_Å": 0.71}, {"state": "the path's end", "is": "a minimum", "energy_eV": -0.9, "lengths_Å": {"Cl137–Zr17": 2.34, "Si136–F112": 1.61, "Si136–Cl137": 4.39, "F112–Zr17": 4.01}, "stiff_vibrations_per_cm": [1437, 1440, 3034, 3119, 3128], "bonded_neighbours_Å": {"Zr17": "F49 1.98, F70 2.06, F61 2.08, F73 2.09, F77 2.09, Cl137 2.34", "F112": "Si136 1.61, Zr10 2.52", "Si136": "F112 1.61, C140 1.82, Cl138 2.02, Cl139 2.03", "Cl137": "Zr17 2.34"}, "bader_charges_e": {"Zr17": 2.8, "F112": -0.87, "Si136": 3.09, "Cl137": -0.6}, "gap_eV": {"r²SCAN+rVV10": 4.6, "HSE06-D3(BJ)": 5.64}, "dipole_e_Å": 1.02, "other_bonds_since_the_reactants": "Zr10–F112 formed"}, {"state": "the surface after the step", "is": "a minimum", "lengths_Å": {"Cl137–Zr17": 2.33}, "bonded_neighbours_Å": {"Zr17": "F49 1.98, F70 2.06, F61 2.09, F73 2.09, F77 2.11, Cl137 2.33", "Cl137": "Zr17 2.33"}, "bader_charges_e": {"Zr17": 2.8, "Cl137": -0.58}, "gap_eV": {"r²SCAN+rVV10": 4.59, "HSE06-D3(BJ)": 5.63}, "band_edges_from_the_vacuum_eV": {"r²SCAN+rVV10": {"highest_filled": -9.15, "lowest_empty": -4.56}, "HSE06-D3(BJ)": {"highest_filled": -9.82, "lowest_empty": -4.19}}, "dipole_e_Å": 0.51}, {"state": "the leaving gas", "is": "a molecule of SiCH₃Cl₂F", "lengths_Å": {"Si136–F112": 1.58}, "stiff_vibrations_per_cm": [1443, 1446, 3039, 3123, 3130], "bonded_neighbours_Å": {"F112": "Si136 1.58", "Si136": "F112 1.58, C140 1.83, Cl139 2.03, Cl138 2.03"}, "bader_charges_e": {"F112": -0.87, "Si136": 3.1}, "homo_lumo_gap_eV": {"r²SCAN+rVV10": 7.93, "HSE06-D3(BJ)": 8.3}}]}, "structures": {"about": "Positions in Å of the reacting groups and the atoms that hold them, with the vacuum along +z. The minima and saddles are r²SCAN+rVV10's. The slab is periodic in its plane, so two bonded atoms may be printed a cell apart.", "the path's start": "Zr10 4.06 5.71 14.06; Zr17 1.14 2.68 14.74; F49 -0.49 1.55 14.66; F61 -0.08 4.35 14.44; F70 2.50 1.14 14.52; F73 2.75 4.01 14.45; F77 0.91 2.78 12.65; F112 1.17 2.85 16.61; Si136 4.92 4.60 18.44; Cl137 2.93 4.49 18.79; Cl138 5.89 3.53 19.87; Cl139 5.31 3.65 16.64; C140 5.51 6.34 18.40; H141 5.29 6.81 19.36; H142 6.58 6.38 18.22; H143 5.00 6.89 17.61", "the saddle": "Zr10 4.07 5.78 14.05; Zr17 1.22 2.76 14.84; F49 -0.34 1.65 14.98; F61 -0.10 4.35 14.35; F70 2.46 1.13 14.32; F73 2.82 4.06 14.41; F77 0.93 2.71 12.77; F112 2.16 2.09 16.54; Si136 2.60 3.31 18.04; Cl137 0.93 4.33 16.94; Cl138 2.03 1.76 19.25; Cl139 4.51 3.21 17.24; C140 2.79 4.73 19.22; H141 1.86 4.92 19.75; H142 3.57 4.49 19.95; H143 3.09 5.63 18.68", "the path's end": "Zr10 4.05 5.66 14.08; Zr17 1.11 2.68 14.76; F49 -0.51 1.55 14.70; F61 -0.12 4.34 14.46; F70 2.47 1.16 14.52; F73 2.65 4.04 14.37; F77 0.89 2.75 12.68; F112 4.72 4.03 15.88; Si136 5.64 3.59 17.13; Cl137 1.29 2.95 17.08; Cl138 4.98 1.76 17.68; Cl139 7.53 3.45 16.40; C140 5.47 4.86 18.44; H141 4.42 4.95 18.73; H142 6.06 4.59 19.31; H143 5.82 5.82 18.06"}, "run_times": ["search for a molecule's low forms with the learned potential OrbMol-v2, 2 runs (8 atoms): 15 to 17 s each on 8 vCPUs (AMD EPYC, Intel Xeon).", "search for the step's paths with the learned potential PET-MAD and D3(BJ) (143 atoms): 5,576 s on 16 vCPUs (AMD EPYC).", "r²SCAN+rVV10 relaxation in our DFT code, with the learned potential PET-MAD choosing the steps, 10 runs (135 to 143 atoms): 48 to 177 s each on 16 vCPUs (AMD EPYC, AMD EPYC 9755, Intel Xeon 6975P-C).", "r²SCAN+rVV10 single point in our DFT code, with a search for lower electronic states, 13 runs (135 to 143 atoms): 111 to 335 s each on 16 vCPUs (AMD EPYC, AMD EPYC 9755, Intel Xeon).", "r²SCAN+rVV10 relaxation of a molecule in our DFT code, with the learned potential PET-MAD choosing the steps, 3 runs (8 atoms): 45 to 61 s each on 8 vCPUs (AMD EPYC, AMD EPYC 9755, Intel Xeon).", "r²SCAN+rVV10 single point of a molecule in our DFT code, with a search for lower electronic states, 5 runs (8 atoms): 41 to 70 s each on 8 vCPUs (AMD EPYC, AMD EPYC 9755, Intel Xeon).", "r²SCAN+rVV10 search for saddles and their ends in our DFT code, with the learned potential PET-MAD choosing the steps (143 atoms): 1,637 s on 16 vCPUs (AMD EPYC).", "rev-vdW-DF2 single point of a molecule in our DFT code, with a search for lower electronic states, 4 runs (8 atoms): 39 to 59 s each on 8 vCPUs (AMD EPYC, Intel Xeon).", "RPBE single point of a molecule in our DFT code, with a search for lower electronic states, 4 runs (8 atoms): 21 to 33 s each on 8 vCPUs (AMD EPYC, Intel Xeon).", "HSE06-D3(BJ) single point of a molecule in our DFT code, with a search for lower electronic states, 4 runs (8 atoms): 44 to 61 s each on 8 vCPUs (AMD EPYC, Intel Xeon).", "ωB97M-V single point of a molecule in our DFT code, with a search for lower electronic states, 2 runs (8 atoms): 223 to 229 s each on 8 vCPUs (AMD EPYC).", "rev-vdW-DF2 single point in our DFT code, with a search for lower electronic states, 3 runs (135 atoms): 48 to 82 s each on 16 vCPUs (AMD EPYC, Intel Xeon).", "RPBE single point in our DFT code, with a search for lower electronic states, 3 runs (135 atoms): 36 to 67 s each on 16 vCPUs (AMD EPYC).", "HSE06-D3(BJ) single point in our DFT code, with a search for lower electronic states, 2 runs (135 atoms): 727 to 883 s each on 16 vCPUs (Intel Xeon).", "ωB97M-V single point in our DFT code, with a search for lower electronic states, 2 runs (135 atoms): 2,100 to 4,753 s each on 16 vCPUs (AMD EPYC, Intel Xeon).", "rev-vdW-DF2 single points on 4 structures in our DFT code, with a search for lower electronic states (143 atoms): 769 s on 16 vCPUs (Intel Xeon).", "RPBE single points on 4 structures in our DFT code, with a search for lower electronic states (143 atoms): 285 s on 16 vCPUs (AMD EPYC).", "HSE06-D3(BJ) single points on 4 structures in our DFT code, with a search for lower electronic states (143 atoms): 98 s on one H100.", "ωB97M-V single points on 4 structures in our DFT code, with a search for lower electronic states (143 atoms): 273 s on one H100.", "r²SCAN+rVV10 force constants by finite differences in our DFT code, 5 runs (135 to 143 atoms): 453 to 2,465 s each on 16 vCPUs (AMD EPYC, AMD EPYC 9755, Intel Xeon).", "r²SCAN+rVV10 force constants by finite differences in our DFT code, 2 runs (8 atoms): 338 to 445 s each on 8 vCPUs (AMD EPYC, Intel Xeon).", "search for bound states with the learned potential PET-MAD and D3(BJ) (143 atoms): 668 s on 16 vCPUs (AMD EPYC).", "HSE06-D3(BJ) single point in our DFT code, with a search for lower electronic states (135 atoms): 21 s on one H200.", "ωB97M-V single point in our DFT code, with a search for lower electronic states (135 atoms): 58 s on one H100.", "search for low forms with the learned potential PET-MAD and D3(BJ) (135 atoms): 1,232 s on 16 vCPUs (Intel Xeon).", "r²SCAN+rVV10 relaxation of a molecule in our DFT code, with the learned potential OrbMol-v2 choosing the steps, 2 runs (8 atoms): 35 to 36 s each on 16 vCPUs (AMD EPYC).", "a run of our DFT code that needed more memory, 2 runs (8 atoms): 96 to 100 s each on 8 vCPUs (AMD EPYC).", "ωB97M-V single point of a molecule in our DFT code, with a search for lower electronic states, 2 runs (8 atoms): 15 to 22 s each on one H200."]}